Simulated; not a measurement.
{"formula": "RhTaO4", "space_group": "Cmmm", "property": "plasma frequency and Fermi velocity", "method": {"name": "r²SCAN", "program": "The DFT code and BoltzTraP2 26.3.1", "known_error": "In our tests on 28 metals, its plasma frequencies missed the measured ones by 13% in the median and were mostly too high, most of all in the magnets Fe and FeSn, at 1.7 and 2.6 times the measured."}, "notes": ["BoltzTraP2 interpolated the bands from 8841 irreducible k-points. The sums over the Fermi surface are at 300 K, without spin–orbit coupling. The plasma frequency is Drude's, unscreened. All electrons are taken to have one mean free path λ, which isn't calculated. Correlations that make electrons heavier are left out.", "The remaining notes are on the crystal's structure and ground state.", "The ground state's two gaps alone don't show whether spin–orbit coupling has inverted the bands."], "caution": "Some of these results are doubtful; see the notes after them.", "structure": {"cell": {"a": 6.508, "b": 6.59, "c": 3.12}, "sites": [["Rh", "2a", 0, 0, 0], ["Ta", "2c", 0.5, 0, 0.5], ["O", "4h", 0.1983, 0, 0.5], ["O", "4i", 0, 0.309, 0]], "relaxed_in": "r²SCAN", "starting_structure": "a calculated one from the Materials Project"}, "values": {"plasma_frequency_eV": 0.44, "rms_fermi_velocity_1e5_m_per_s": 1.61, "resistivity_times_mean_free_path_1e-16_ohm_m2": 474, "lowest_plasma_frequency_eV": 0.32, "highest_plasma_frequency_eV": 0.6, "resistivity_times_mean_free_path_along_best_axis_1e-16_ohm_m2": 306, "resistivity_times_mean_free_path_along_worst_axis_1e-16_ohm_m2": 750}, "ground_state": {"method": "r²SCAN", "program": "dft", "energy_above_hull_meV_per_atom": 53, "magnetic_order": "none"}, "notes_on_the_results": {"notes": ["The plasma frequency is 0.60 eV along b, 0.36 along c and 0.32 along a, with a root mean square of 0.44. On their own k-mesh, these sums have 0.032 states per eV and atom at the Fermi level.", "The resistivity times λ is 306 × 10⁻¹⁶ Ω m² along b, 580 along c and 750 along a, with a harmonic mean of 474.", "In this method it has few carriers, whose number rests on a slight overlap of the bands, so these figures are only rough.", "The remaining notes are on the crystal's structure and ground state.", "The crystal lies 53 meV per atom above another structure of this formula, one from our own calculations in space group P-42_1m.", "The ground state's bands, in r²SCAN, touch or overlap only slightly, and that functional can close a real gap."]}, "run_times": {"this_property": ["r²SCAN single point with band energies, 6 runs (6 atoms, 700 k-points): from 6 s (bands at 320 k-points) to 17 s (bands at 456 k-points) on 4 vCPUs, summing to 72 s.", "r²SCAN single point with band energies, 5 runs (6 atoms, 700 k-points): from 9 s (bands at 1,171 k-points) to 28 s (bands at 3,165 k-points) on 16 vCPUs (Intel Xeon), summing to 76 s.", "BoltzTraP2, band interpolation and Boltzmann transport, 3 runs (6 atoms, 2 bands): from 2 s (173 irreducible k-points) to 6 s (1,171 irreducible k-points) on 4 vCPUs (AMD EPYC), summing to 11 s.", "BoltzTraP2, band interpolation and Boltzmann transport, 2 runs (6 atoms, 2 bands): 26 s (3,165 irreducible k-points) and 4.3 min (8,841 irreducible k-points) on 32 vCPUs (AMD EPYC).", "Together these used 2.9 vCPU-hours."]}}